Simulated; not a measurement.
{"formula": "Cu2ScInO4", "space_group": "P-3m1", "property": "point defect", "of": {"defect": "O vacancy", "site": ["O", "2d", "1/3", "2/3", 0.4056]}, "method": {"name": "DD-RSH-CAM supercell at one k-point, with the atoms held where r²SCAN left them after a search in PBEsol, and corrected for its size", "program": "VASP 6.6.1, with our DFT code for the band gap and the permittivities, and pydefect 0.10.1 for the correction", "known_error": "Seven anion vacancies' levels were 0.2 eV from measured ones on average."}, "notes": ["The remaining notes are on the crystal's structure and ground state.", "r²SCAN binds monovalent Cu in oxides too weakly against divalent Cu and the metal, by about 0.1 eV for each Cu atom in our test against measurement. So it makes Cu₂O unstable against CuO and Cu, though the real one is stable.", "r²SCAN puts Cu's and Ag's filled d levels too high, so such a compound's gap is typically 0.8 to 1.5 eV too narrow, and can close."], "caution": "Some of these results are doubtful; see the notes after them.", "structure": {"cell": {"a": 3.26, "c": 11.46}, "sites": [["Cu", "2d", "1/3", "2/3", 0.2455], ["Sc", "1a", 0, 0, 0], ["In", "1b", 0, 0, 0.5], ["O", "2d", "1/3", "2/3", 0.0871], ["O", "2d", "1/3", "2/3", 0.4056]], "relaxed_in": "r²SCAN", "starting_structure": "a calculated one from the Open Quantum Materials Database"}, "values": {"host_band_gap_eV": 2.89, "stable_charges": [0], "further_charges_may_be_stable": true, "transition_levels": []}, "ground_state": {"method": "r²SCAN", "program": "our DFT code", "energy_above_hull_meV_per_atom": 19, "magnetic_order": "none"}, "notes_on_the_results": {"notes": ["Charges from +2 to 0 were calculated, in a supercell of 72 atoms whose images lie 9.8 Å apart. There, at one mean-value k-point, away from Γ, VASP relaxed six defect structures with PBEsol, and then, with r²SCAN, the best at each charge that the defect held. A relaxation stops, often at its first step in the second functional, once it is predicted to gain under 4 meV more in the first or 8 meV in the second, and that gain is counted. One that runs out of steps may have up to 50 meV left. The size correction (after Kumagai and Oba) uses a static permittivity of 7.3 to 12.2 by axis. Of two sites it is on the one that is lowest at a charge of +2, by 0.25 eV in PBEsol. Its other charges were started only there, and on another site its levels may differ.", "VASP then ran DD-RSH-CAM on one of the defect's structures and on the perfect cell, with the atoms held. Those are the states that were stable in r²SCAN or might become so, and the hybrid hasn't tested any other charge. The valence-band top is the perfect cell's highest level, moved by r²SCAN's step from its k-point to the true top, and the gap of 2.9 eV is DD-RSH-CAM's by our DFT code. DD-RSH-CAM's share of exact exchange falls from 100% at short range to 19% at long range, which is the inverse of the crystal's electronic permittivity, and is half way between at 0.4 Å. In our tests DD-RSH-CAM gives Cu₂O its measured gap, but makes those of CuCl, CuBr and CuI 0.5 to 0.8 eV too wide.", "The defect seems to be neutral at every Fermi level, with no level found in the gap. No positive state was found to be stable in the gap. No negative state was found to be stable in the gap.", "Counting from the valence-band top, the study from r²SCAN's energies, in HSE06's gap of 2.1 eV, has no level in the gap.", "At a charge of 0, its nearest Cu (at first 1.83 Å away) moves about 0.35 Å inwards, and its 3 nearest In (at first 2.17 Å away) move about 0.1 Å inwards.", "No run was made at a negative charge, since the search stops where PBEsol shows no level of the defect's own for more electrons, so such a state isn't ruled out.", "The study in r²SCAN has these doubts, which the hybrid hasn't tested. A separate search, for the crystal's doping limits, found this defect lower, with a formation energy at the valence-band top of 2.24 eV at a charge of +2, though perhaps on another site. So a stable charge or a level may be missing or wrong here."]}, "run_times": {"this_property": ["Our DFT code, r²SCAN DFPT permittivity and Born charges with their ground state (8 atoms, 192 k-points, further k-points of its own for the field's response): 17 s on 16 vCPUs (AMD EPYC).", "Our DFT code, RPA@r²SCAN dielectric matrix at one q-point with its ground state (8 atoms, 9 k-points, 947 empty bands, 150 eV screening cutoff): 8 s on 16 vCPUs (Intel Xeon).", "Our DFT code, DD-RSH-CAM single point (8 atoms, 192 k-points): 39 s on 16 vCPUs (Intel Xeon).", "Our DFT code, DD-RSH-CAM's screened stand-in single point with band energies (8 atoms, 192 k-points, bands at 4 k-points): 72 s on 16 vCPUs (Intel Xeon).", "Our DFT code, r²SCAN single point (8 atoms, 98 k-points): 5 s on 4 vCPUs (Intel Xeon).", "Our DFT code, HSE06 single point with band energies (8 atoms, 192 k-points, bands at 4 k-points): 53 s on 16 vCPUs (Intel Xeon).", "Our DFT code, r²SCAN single point with band energies (8 atoms, 225 k-points, bands at 4 k-points): 4 s on 4 vCPUs (Intel Xeon).", "Our DFT code, r²SCAN DFPT Γ-point phonons, permittivity and Born charges with their ground state (8 atoms, 192 k-points, further k-points of its own for the field's response): 23 s on 16 vCPUs (AMD EPYC).", "pydefect, finite-size charge corrections, 4 runs: 2 to 3 s each on 4 vCPUs (AMD EPYC), summing to 10 s.", "Its runs, timed or not, include those on the perfect crystal, and the semilocal search for the defect's structures."]}}